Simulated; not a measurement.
{"formula": "Ca3SiO5", "space_group": "R3m", "property": "electronic permittivity and Born charges", "method": {"name": "HSE06 perturbation theory, with the ions held, on the structure from r²SCAN", "program": "dft", "known_error": "In our tests of HSE06 on 19 crystals without moments, the electronic permittivity was typically 2% from the measured one, and at worst 35% too low."}, "notes": ["The indices and the reflectance, at normal incidence, hold well below the gap and above the vibrations, and the polarisability is by Clausius and Mossotti's relation. A single permittivity is a mean over directions, and the single index and the reflectance follow from the mean electronic permittivity. The principal indices are listed lowest first, and the birefringence is their spread.", "Tensors have x along a and y in the plane of a and b, and a Born tensor is that of the atom at its site's listed position, with a row for each direction of the field. An element's sites are numbered in the structure's order.", "The remaining notes are on the crystal's structure and ground state.", "A crystal with this formula and space group has been made, but this one began from another, predicted structure, and needn't have the same arrangement of atoms.", "The gap in r²SCAN is typically 20 to 30% too narrow, by our tests."], "caution": "Some of these results are doubtful; see the notes after them.", "values": {"electronic_permittivity": 2.9, "refractive_index": 1.7, "principal_refractive_indices": [1.699, 1.703, 1.703], "birefringence": 0.004, "reflectance_below_the_gap": 0.067, "electronic_polarisability_Å3_per_formula_unit": 11.5, "electronic_permittivity_tensor": [[2.9, 0, 0], [0, 2.9, 0], [0, 0, 2.89]], "born_charges_e": [{"site": "Ca1", "mean": 2.31, "tensor": [[2.31, -0.03, 0], [-0.03, 2.27, 0], [-0.09, 0.05, 2.34]]}, {"site": "Ca2", "mean": 2.31, "tensor": [[2.32, -0.07, -0.26], [-0.07, 2.23, 0.15], [-0.25, 0.14, 2.37]]}, {"site": "Ca3", "mean": 2.36, "tensor": [[2.52, -0.14, 0.03], [-0.14, 2.36, -0.02], [0.04, -0.03, 2.2]]}, {"site": "Si1", "mean": 2.99, "tensor": [[3.01, 0, 0], [0, 3.01, 0], [0, 0, 2.94]]}, {"site": "Si2", "mean": 2.98, "tensor": [[3.05, 0, 0], [0, 3.05, 0], [0, 0, 2.84]]}, {"site": "Si3", "mean": 3.01, "tensor": [[3.06, 0, 0], [0, 3.06, 0], [0, 0, 2.91]]}, {"site": "O1", "mean": -2.25, "tensor": [[-2.24, 0, 0], [0, -2.24, 0], [0, 0, -2.25]]}, {"site": "O2", "mean": -1.95, "tensor": [[-1.68, 0, 0], [0, -1.68, 0], [0, 0, -2.47]]}, {"site": "O3", "mean": -1.94, "tensor": [[-1.72, 0, 0], [0, -1.72, 0], [0, 0, -2.37]]}, {"site": "O4", "mean": -1.91, "tensor": [[-1.67, 0, 0], [0, -1.67, 0], [0, 0, -2.39]]}, {"site": "O5", "mean": -2.21, "tensor": [[-2.21, 0, 0], [0, -2.21, 0], [0, 0, -2.2]]}, {"site": "O6", "mean": -2.18, "tensor": [[-2.05, 0, 0], [0, -2.05, 0], [0, 0, -2.44]]}, {"site": "O7", "mean": -1.95, "tensor": [[-2.33, 0.47, -0.22], [0.47, -1.79, 0.13], [-0.25, 0.15, -1.72]]}, {"site": "O8", "mean": -1.93, "tensor": [[-2.27, 0.37, -0.32], [0.37, -1.84, 0.18], [-0.29, 0.17, -1.66]]}, {"site": "O9", "mean": -1.95, "tensor": [[-2.3, 0.41, -0.22], [0.41, -1.83, 0.13], [-0.23, 0.13, -1.71]]}]}, "measured": ["Measured: refractive index 1.718 (hatrurite, at 589 nm, along c).", "Measured: refractive index 1.723 (hatrurite, at 589 nm, in the basal plane).", "Measured: size of the birefringence 0.006 (hatrurite, at 589 nm, approximate value, natural mineral)."], "structure": {"cell": {"a": 7.098, "c": 25.669}, "sites": [["Ca", "9b", 0.1509, 0.8491, 0], ["Ca", "9b", 0.1728, 0.8272, 0.7697], ["Ca", "9b", 0.1739, 0.8261, 0.5475], ["Si", "3a", 0, 0, 0.2243], ["Si", "3a", 0, 0, 0.44], ["Si", "3a", 0, 0, 0.6598], ["O", "3a", 0, 0, 0.0568], ["O", "3a", 0, 0, 0.2891], ["O", "3a", 0, 0, 0.5028], ["O", "3a", 0, 0, 0.5968], ["O", "3a", 0, 0, 0.8099], ["O", "3a", 0, 0, 0.938], ["O", "9b", 0.1249, 0.8751, 0.6805], ["O", "9b", 0.2081, 0.7919, 0.0865], ["O", "9b", 0.2084, 0.7916, 0.8685]], "relaxed_in": "r²SCAN", "starting_structure": "a calculated one from the Materials Project"}, "ground_state": {"method": "r²SCAN", "program": "dft", "energy_above_hull_meV_per_atom": 64, "magnetic_order": "none"}, "notes_on_the_results": {"notes": ["The structure's stability wasn't tested in HSE06. In r²SCAN a vibration at Γ is imaginary, at 58i cm⁻¹.", "The remaining notes are on the crystal's structure and ground state.", "Another structure of this formula, one from the Materials Project in space group P-1, lies 49 meV per atom below the crystal."]}, "run_times": {"this_property": ["HSE06 single point (27 atoms, 2×2×2 k-mesh): 11 s on 16 vCPUs (AMD EPYC).", "HSE06 DFPT permittivity and Born charges with their ground state (27 atoms, 2×2×2 k-mesh, further k-points of its own for the field's response): 42 s on 16 vCPUs (AMD EPYC).", "Together these used 14 vCPU-minutes."]}}